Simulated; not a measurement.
{"formula": "YN", "space_group": "Fm-3m", "property": "self-trapping of a carrier as a small polaron", "of": {"carrier": "hole"}, "method": {"name": "r²SCAN supercell at one k-point, searched from several distortions in PBEsol, with the carrier's self-interaction avoided by taking its energy from an orbital of the distorted, neutral cell and its forces from a run with a twentieth of it", "program": "VASP 6.6.1, with our DFT code for the permittivities", "known_error": "In 34 cases in oxides and halides, of which only three were free holes, it agreed with measurement on whether a carrier traps itself."}, "notes": ["A starting distortion around a single atom was calculated for N and Y."], "values": {"trapping_energy_eV": 0.0}, "structure": {"cell": {"a": 4.896}, "sites": [["Y", "4a", 0, 0, 0], ["N", "4b", 0.5, 0.5, 0.5]], "relaxed_in": "r²SCAN", "starting_structure": "a measured one from the Crystallography Open Database"}, "ground_state": {"method": "r²SCAN", "program": "our DFT code", "energy_above_hull_meV_per_atom": 0, "magnetic_order": "none"}, "notes_on_the_results": {"notes": ["The supercell has 54 atoms, and its images lie 10.4 Å apart. In that cell, at one mean-value k-point, away from Γ, VASP relaxed two starting distortions with PBEsol, in which none bound the hole, and then the likeliest of them with r²SCAN. In r²SCAN, at that k-point, the undistorted cell's highest filled orbital is 73% on N and 27% on Y, counting only what lies within spheres about the atoms.", "No self-trapped hole was found. From the likeliest starting structure it spread too far to count as localised in both functionals, even when the forces that it exerts on the atoms were artificially increased. So the trapping energy is given as 0. A large polaron, wider than the cell, isn't ruled out.", "The remaining notes are on the crystal's structure and ground state.", "At its size, the gap in r²SCAN is typically 20 to 40% too narrow, by our tests, and can be under half the real one."]}, "run_times": {"this_property": ["Our DFT code, r²SCAN single point (2 atoms, 7×7×7 k-mesh): 4 s on 4 vCPUs (AMD EPYC).", "Our DFT code, r²SCAN DFPT Γ-point phonons, permittivity and Born charges with their ground state (2 atoms, 9×9×9 k-mesh, 15×15×15 k-mesh for the density and further k-points of its own for the field's response): 22 s on 4 vCPUs (Intel Xeon).", "pydefect, finite-size charge corrections, 2 runs: 2 s each on 4 vCPUs (AMD EPYC)."]}}